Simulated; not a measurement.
{"formula": "Na2AuBi", "space_group": "Cmcm", "property": "Seebeck coefficient against doping and temperature", "of": {"carriers": "electrons"}, "method": {"name": "Boltzmann equation at a constant relaxation time, on HSE06's bands with spin–orbit coupling, as our own script fitted them to its levels and r²SCAN's", "program": "The DFT code and BoltzTraP2 26.3.1", "known_error": "In our tests on 16 doped crystals with gaps under 1 eV in r²SCAN, it missed 66 measured coefficients by 20 μV/K in the median, and nine in ten by under 70."}, "notes": ["BoltzTraP2 interpolated the bands from 653 k-points that symmetry leaves distinct, and misses further points near the edges by about 1 meV.", "Each mass is that of one parabolic band with as many electrons and the same conductivity or Seebeck coefficient. Those are of the electrons alone, and count the undoped crystal's own among them.", "While one sign of carrier conducts, the coefficient depends on how the relaxation time changes with energy, and not on its length. The second set of values has scattering in proportion to the density of states, which in doped crystals missed measurements by more, nearly always falling short, and sometimes had the wrong sign.", "Doping only moves the Fermi level in the static crystal's bands, which is crude at 10²¹ per cm³. Phonon drag and polarons are left out, and whether the crystal can be so doped or so heated isn't calculated.", "The remaining notes are on the crystal's structure and ground state.", "The ground state's two gaps alone don't show whether spin–orbit coupling has inverted the bands.", "Without spin–orbit coupling, the gap in r²SCAN+rVV10 of a compound of Pb, Bi or Po can be far wider than the real one, as it is in PbTe and Bi₂Te₃.", "With spin–orbit coupling a gap in r²SCAN+rVV10 is usually too narrow, unless the bands are inverted, so it needn't be nearer the real one than the gap without."], "caution": "Some of these results are doubtful; see the notes after them.", "structure": {"cell": {"a": 9.35, "b": 7.644, "c": 5.822}, "sites": [["Na", "8g", 0.1798, 0.3265, 0.25], ["Au", "4a", 0, 0, 0], ["Bi", "4c", 0, 0.6913, 0.25]], "relaxed_in": "r²SCAN+rVV10", "starting_structure": "a calculated one from the Materials Project"}, "values": {"net_doping_per_cm3": [1e+18, 1e+19, 1e+20, 1e+21], "seebeck_coefficient_microvolt_per_K": {"300 K": [-422, -228, -72, -29], "600 K": [-199, -302, -137, -54], "900 K": [-58, -194, -188, -77]}, "seebeck_coefficient_with_scattering_by_density_of_states_microvolt_per_K": {"300 K": [-383, -192, -40, -9], "600 K": [-269, -257, -83, -18], "900 K": [-162, -213, -120, -26]}, "seebeck_coefficient_by_axis_microvolt_per_K": {"a": {"300 K": [-406, -212, -61, -5], "600 K": [-246, -286, -119, -26], "900 K": [-132, -220, -162, -54]}, "b": {"300 K": [-464, -267, -97, -27], "600 K": [-276, -352, -177, -58], "900 K": [24, -177, -230, -91]}, "c": {"300 K": [-422, -228, -71, -32], "600 K": [-182, -301, -135, -56], "900 K": [-57, -192, -186, -76]}}, "conductivity_over_relaxation_time_1e18_per_ohm_m_s": {"300 K": [0.14, 1.4, 13, 86], "600 K": [0.29, 1.3, 12, 85], "900 K": [1.6, 2.0, 11, 82]}, "conductivity_over_relaxation_time_by_axis_1e18_per_ohm_m_s": {"a": {"300 K": [0.08, 0.77, 5.8, 22], "600 K": [0.13, 0.64, 5.2, 22], "900 K": [0.61, 0.83, 4.5, 21]}, "b": {"300 K": [0.024, 0.26, 3.5, 45], "600 K": [0.065, 0.33, 3.8, 43], "900 K": [0.54, 0.66, 4.0, 43]}, "c": {"300 K": [0.33, 3.2, 29, 190], "600 K": [0.68, 3.0, 27, 190], "900 K": [3.7, 4.6, 25, 180]}}, "undoped_seebeck_coefficient_microvolt_per_K": {"300 K": 26, "600 K": -22, "900 K": -37}, "undoped_seebeck_coefficient_with_scattering_by_density_of_states_microvolt_per_K": {"300 K": -155, "600 K": -161, "900 K": -152}, "undoped_seebeck_coefficient_by_axis_microvolt_per_K": {"a": {"300 K": -83, "600 K": -103, "900 K": -116}, "b": {"300 K": -476, "600 K": -87, "900 K": 52}, "c": {"300 K": 70, "600 K": -1, "900 K": -37}}, "undoped_conductivity_over_relaxation_time_1e18_per_ohm_m_s": {"300 K": 0.0023, "600 K": 0.26, "900 K": 1.6}, "undoped_conductivity_over_relaxation_time_by_axis_1e18_per_ohm_m_s": {"a": {"300 K": 0.0012, "600 K": 0.11, "900 K": 0.59}, "b": {"300 K": 0.00025, "600 K": 0.052, "900 K": 0.54}, "c": {"300 K": 0.0056, "600 K": 0.61, "900 K": 3.6}}, "undoped_carriers_of_each_sign_per_cm3": {"300 K": 7900000000000000.0, "600 K": 1.1e+18, "900 K": 7.7e+18}, "fermi_level_above_the_conduction_band_bottom_eV": {"300 K": [-0.06, 0.0, 0.13, 0.45], "600 K": [-0.16, -0.06, 0.1, 0.44], "900 K": [-0.16, -0.11, 0.07, 0.43]}, "conductivity_mass_in_electron_masses": {"300 K": [0.2, 0.2, 0.22, 0.33], "600 K": [0.21, 0.21, 0.23, 0.33], "900 K": [0.24, 0.24, 0.25, 0.34]}, "seebeck_mass_in_electron_masses": {"300 K": [0.57, 0.56, 0.54, 0.96], "600 K": [0.56, 0.56, 0.58, 0.91], "900 K": [0.6, 0.61, 0.64, 0.89]}, "highest_power_factor_over_relaxation_time_1e10_W_per_m_K2_s": {"300 K": 8.6, "600 K": 26, "900 K": 51}, "doping_at_that_power_factor_per_cm3": {"300 K": 3e+19, "600 K": 7e+20, "900 K": 6e+20}, "seebeck_coefficient_at_that_power_factor_microvolt_per_K": {"300 K": -147, "600 K": -65, "900 K": -97}, "with_a_coefficient_of_at_least_100_microvolt_per_K": {"highest_power_factor_over_relaxation_time_1e10_W_per_m_K2_s": {"600 K": 23, "900 K": 51}, "doping_at_that_power_factor_per_cm3": {"600 K": 2e+20, "900 K": 5e+20}, "seebeck_coefficient_at_that_power_factor_microvolt_per_K": {"600 K": -100, "900 K": -101}}, "gap_of_these_bands_eV": 0.39}, "ground_state": {"method": "r²SCAN+rVV10", "program": "dft", "energy_above_hull_meV_per_atom": 0, "magnetic_order": "none"}, "notes_on_the_results": {"notes": ["The bands are r²SCAN's, corrected by a fit to HSE06's own levels at 38 k-points. Near the edges the fit misses a point that is left out of it by about 7 meV, on average.", "The bands have a gap of 0.39 eV, against a gap of 0.26 eV in r²SCAN with spin–orbit coupling. HSE06 was made self-consistent on a thin k-mesh, which can widen a narrow gap by about 0.05 eV.", "Within 0.3 eV of their bottom, the conduction bands have minima at the zone-boundary point k = (1, 0, 0) (one valley), at Γ (one valley, 0.01 eV higher) and at a point near k = (0.13, 0, 0) (2 valleys, 0.24 eV higher). Here k is in the reciprocal axes of the conventional cell. Valleys with a barrier of under 15 meV between them count as one.", "The undoped crystal's own electrons and holes change the coefficient by 10 μV/K or more up to 10¹⁸ per cm³ at 600 K and up to 10¹⁹ at 900 K, and the second set's often at heavier doping and lower temperature too. Those values hang on the gap, and on giving electrons and holes the same relaxation time.", "The undoped values hang on the gap, and the coefficient above all on the assumption that electrons and holes have the same relaxation time. At 300 K the two sets disagree even in its sign, so the bands alone don't settle it. At 300 K they hold only for a perfect crystal, since a real one's defects can outnumber so few carriers.", "The values without an axis are for grains of all orientations side by side. It can conduct under 5% as well along b as it does at best, so the coefficient there is of little use, and a few carriers of the other sign can set it.", "The highest power factor is sought among the dopings of 10¹⁷ to 10²¹ per cm³ that give the coefficient the carriers' own sign, and leave the Fermi level within 0.5 eV of the gap. At 600 and 900 K its coefficient is under 100 μV/K in size, so the carriers' own conduction of heat would leave a poor thermoelectric.", "The remaining notes are on the crystal's structure and ground state.", "Learned potentials relaxed some other structures of this formula and put them higher, and DFT didn't calculate them, so one may still be lower."]}, "run_times": {"this_property": ["r²SCAN single point, 2 runs (8 atoms): 6 s (48 k-points) and 14 s (180 k-points) on 4 vCPUs (AMD EPYC).", "r²SCAN single point with band energies, 5 runs (8 atoms, 120 k-points): from 10 s (bands at 10 k-points) to 22 s (bands at 119 k-points) on 4 vCPUs (AMD EPYC), summing to 75 s.", "r²SCAN+SOC single point with band energies, 10 runs (8 atoms, 105 k-points): from 7 s (bands at 18 k-points) to 49 s (bands at 129 k-points) on 16 vCPUs, summing to 3.4 min.", "Gaussian-process model of a hybrid's correction to the bands, 3 runs: 2 s each on 4 vCPUs (AMD EPYC), summing to 6 s.", "HSE06+SOC single point with band energies, 2 runs (8 atoms, 3×3×3 k-mesh, light settings): 50 s (bands at 12 k-points) and 62 s (bands at 18 k-points) on 16 vCPUs (AMD EPYC).", "BoltzTraP2, band interpolation and Boltzmann transport (8 atoms, 6 bands, 653 irreducible k-points): 17 s on 4 vCPUs (AMD EPYC).", "BoltzTraP2, band interpolation and search for valleys (8 atoms, 6 bands, 653 irreducible k-points): 15 s on 4 vCPUs (AMD EPYC).", "Together these used 93 vCPU-minutes."]}}